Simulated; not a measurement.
{"formula": "Ca2CuZn7", "space_group": "P-4m2", "property": "Bader charges", "method": {"name": "r²SCAN, with Bader's analysis of the density", "program": "our DFT code", "known_error": "In our tests on over 100 crystals, our DFT code's and VASP's mean charges of an element differed by 0.01 e in the median, and by about 0.3 e at most, in perchlorates, where our DFT code's match a calculation with all the electrons."}, "notes": ["Sites are numbered by element in the order of the structure's list, and are given only where an element's atoms differ by 0.05 e or more.", "A Bader charge is not an oxidation state: in a salt it's usually smaller, and in an alloy it also counts how the atoms share the space.", "Our own script averages the atoms' charges, and gives any maximum of the density on a bond between two like atoms of a non-metal or metalloid to those atoms.", "Electrons between the atoms, as in an electride, count as an atom's unless the density has a maximum there."], "values": {"mean_charges_e": {"Ca": 1.4, "Cu": -0.39, "Zn": -0.34}, "charges_of_unlike_sites_e": {"Zn1": -0.18, "Zn2": -0.2, "Zn3": -0.21, "Zn4": -0.49, "Zn5": -0.41}, "mean_basin_volumes_Å3": {"Ca": 14.3, "Cu": 18.1, "Zn": 19.3}}, "structure": {"cell": {"a": 4.088, "c": 10.87}, "sites": [["Ca", "2g", 0, 0.5, 0.2477], ["Cu", "1a", 0, 0, 0], ["Zn", "1b", 0.5, 0.5, 0], ["Zn", "1c", 0.5, 0.5, 0.5], ["Zn", "1d", 0, 0, 0.5], ["Zn", "2g", 0, 0.5, 0.6389], ["Zn", "2g", 0, 0.5, 0.8685]], "relaxed_in": "r²SCAN", "starting_structure": "a calculated one from the Alexandria database"}, "ground_state": {"method": "r²SCAN", "program": "our DFT code", "energy_above_hull_meV_per_atom": 49, "magnetic_order": "none"}, "run_times": {"this_property": ["Our DFT code, r²SCAN single point with Bader charges (10 atoms, 486 k-points): 39 s on 4 vCPUs (AMD EPYC)."]}}